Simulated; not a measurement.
{"formula": "Pd6AlBi", "space_group": "P4/mmm", "property": "plasma frequency and Fermi velocity", "method": {"name": "r²SCAN", "program": "The DFT code and BoltzTraP2 26.3.1", "known_error": "In our tests on 28 metals, its plasma frequencies missed the measured ones by 13% in the median and were mostly too high, most of all in the magnets Fe and FeSn, at 1.7 and 2.6 times the measured."}, "notes": ["BoltzTraP2 interpolated the bands from 369 irreducible k-points. The sums over the Fermi surface are at 300 K, without spin–orbit coupling. The plasma frequency is Drude's, unscreened. All electrons are taken to have one mean free path λ, which isn't calculated. Correlations that make electrons heavier are left out."], "structure": {"cell": {"a": 3.996, "c": 7.933}, "sites": [["Pd", "1a", 0, 0, 0], ["Pd", "1b", 0, 0, 0.5], ["Pd", "4i", 0, 0.5, 0.2327], ["Al", "1c", 0.5, 0.5, 0], ["Bi", "1d", 0.5, 0.5, 0.5]], "relaxed_in": "r²SCAN", "starting_structure": "a calculated one from the Alexandria database"}, "values": {"plasma_frequency_eV": 2.59, "rms_fermi_velocity_1e5_m_per_s": 4.47, "resistivity_times_mean_free_path_1e-16_ohm_m2": 38.8, "lowest_plasma_frequency_eV": 2.54, "highest_plasma_frequency_eV": 2.61, "resistivity_times_mean_free_path_along_best_axis_1e-16_ohm_m2": 37.4, "resistivity_times_mean_free_path_along_worst_axis_1e-16_ohm_m2": 41.9}, "ground_state": {"method": "r²SCAN", "program": "dft", "energy_above_hull_meV_per_atom": 4, "magnetic_order": "none"}, "notes_on_the_results": {"notes": ["The plasma frequency is 2.61 eV in the ab plane and 2.54 along c, with a root mean square of 2.59. On their own k-mesh, these sums have 0.20 states per eV and atom at the Fermi level.", "The resistivity times λ is 37.4 × 10⁻¹⁶ Ω m² in the ab plane and 41.9 along c, with a harmonic mean of 38.8."]}, "run_times": {"this_property": ["r²SCAN single point with band energies, 2 runs (8 atoms, 384 k-points): 22 s (bands at 65 k-points) and 24 s (bands at 165 k-points) on 4 vCPUs (AMD EPYC).", "r²SCAN single point with band energies, 3 runs (8 atoms, 384 k-points): from 11 s (bands at 369 k-points) to 14 s (bands at 320 k-points) on 16 vCPUs (AMD EPYC), summing to 37 s.", "BoltzTraP2, band interpolation and Boltzmann transport, 3 runs (8 atoms): from 4 s (7 bands, 65 irreducible k-points) to 5 s (8 bands, 369 irreducible k-points) on 4 vCPUs (Intel Xeon), summing to 13 s.", "Together these used 14 vCPU-minutes."]}}